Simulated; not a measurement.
{"formula": "CrRh4Pt", "space_group": "Pmmm", "property": "magnetic moments under pressure", "method": {"name": "r²SCAN, from cells of slightly less and more volume with the shape and atoms relaxed, at 0 K", "program": "dft", "known_error": "In our tests of r²SCAN on three strongly magnetic metals, the net moment's fall with pressure was within 12% of the measured one in two of them, but three times too small in YFe₂, and in 29 crystals whose d ln m/d ln V was 1 or more, another meta-GGA found no magnetic order in half, and typically differed by a factor of two in the rest."}, "notes": ["The values leave out spin–orbit coupling.", "The remaining notes are on the crystal's structure and ground state.", "r²SCAN puts the magnetic metals Cr, Fe and Co too low in energy beside many of their compounds, so one that has been made can seem unstable, most of all where that element is among its competing phases.", "r²SCAN can give a metal moments that are too large, or that the real one lacks, and can choose the wrong order."], "values": {"log_moment_slope_with_log_volume": 1.66, "hydrostatic_bulk_modulus_GPa": 247}, "structure": {"cell": {"a": 2.703, "b": 3.806, "c": 8.097}, "sites": [["Cr", "1a", 0, 0, 0], ["Rh", "2q", 0, 0, 0.3246], ["Rh", "2t", 0.5, 0.5, 0.1609], ["Pt", "1h", 0.5, 0.5, 0.5]], "relaxed_in": "r²SCAN", "starting_structure": "a calculated one from the Alexandria database"}, "ground_state": {"method": "r²SCAN", "program": "dft", "energy_above_hull_meV_per_atom": 72, "magnetic_order": "antiferromagnetic"}, "notes_on_the_results": {"notes": ["With 2% less and more volume (steps of 0.02 in ln V), and the shape and atoms relaxed, in the same magnetic order, the pressure changes by +5.19 and −4.68 GPa, which is a bulk modulus of 247 GPa. Each 1% of volume changes a by 0.34%, b by 0.35% and c by 0.32%.", "The integral of the spin density's size, which is 0.60 μB per atom, changes by −3.41% when squeezed and by +3.24% when stretched, so d ln m/d ln V is 1.66."]}, "run_times": {"this_property": ["r²SCAN relaxation in a fixed cell, 8 runs (12 atoms, 486 k-points, spin-polarised): from 23 s to 1.8 min (both of those: 3 steps) on 16 vCPUs, summing to 6.9 min."]}}